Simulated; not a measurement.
{"formula": "Y3IrB7", "space_group": "Cmcm", "property": "plasma frequency and Fermi velocity", "method": {"name": "r²SCAN", "program": "The DFT code and BoltzTraP2 26.3.1", "known_error": "In our tests on 28 metals, its plasma frequencies missed the measured ones by 13% in the median and were mostly too high, most of all in the magnets Fe and FeSn, at 1.7 and 2.6 times the measured."}, "notes": ["BoltzTraP2 interpolated the bands from 165 irreducible k-points. The sums over the Fermi surface are at 300 K, without spin–orbit coupling. The plasma frequency is Drude's, unscreened. All electrons are taken to have one mean free path λ, which isn't calculated. Correlations that make electrons heavier are left out."], "values": {"plasma_frequency_eV": 2.27, "rms_fermi_velocity_1e5_m_per_s": 3.26, "resistivity_times_mean_free_path_1e-16_ohm_m2": 32.6, "lowest_plasma_frequency_eV": 2.04, "highest_plasma_frequency_eV": 2.59, "resistivity_times_mean_free_path_along_best_axis_1e-16_ohm_m2": 25.1, "resistivity_times_mean_free_path_along_worst_axis_1e-16_ohm_m2": 38.7}, "structure": {"cell": {"a": 3.492, "b": 15.758, "c": 9.381}, "sites": [["Y", "4c", 0, 0.2473, 0.25], ["Y", "8f", 0, 0.1068, 0.5599], ["Ir", "4c", 0, 0.0534, 0.25], ["B", "4c", 0, 0.4562, 0.25], ["B", "8f", 0, 0.2729, 0.534], ["B", "8f", 0, 0.3676, 0.6518], ["B", "8f", 0, 0.4794, 0.5969]], "relaxed_in": "r²SCAN", "starting_structure": "a calculated one from the Alexandria database"}, "ground_state": {"method": "r²SCAN", "program": "dft", "energy_above_hull_meV_per_atom": 53, "magnetic_order": "none"}, "notes_on_the_results": {"notes": ["The plasma frequency is 2.59 eV along a, 2.16 along b and 2.04 along c, with a root mean square of 2.27. On their own k-mesh, these sums have 0.22 states per eV and atom at the Fermi level.", "The resistivity times λ is 25.1 × 10⁻¹⁶ Ω m² along a, 38.1 along b and 38.7 along c, with a harmonic mean of 32.6."]}, "run_times": {"this_property": ["r²SCAN single point with band energies, 3 runs (22 atoms, 240 k-points): from 13 s (bands at 64 k-points) to 20 s (bands at 320 k-points) on 16 vCPUs (AMD EPYC), summing to 50 s.", "BoltzTraP2, band interpolation and Boltzmann transport, 2 runs (22 atoms, 6 bands): 3 s (64 irreducible k-points) and 4 s (165 irreducible k-points) on 4 vCPUs (AMD EPYC).", "Together these used 14 vCPU-minutes."]}}